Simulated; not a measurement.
{"fragment": "CH2CC", "formula": "C3H2", "face": "Ni(111)", "about": "Part of a network of reactions for the thermal atomic layer deposition of Ni on itself. The slab was cut from the crystal at rev-vdW-DF2's lattice (a = 3.497 Å), and is 6.1 Å thick, with its lowest 50% of atoms held. It's a magnet in rev-vdW-DF2, with up to 0.7 μB on an atom, and the learned potentials that proposed its structures take no spin. In rev-vdW-DF2's tests of this slab with Cl, CO and an adatom, a finer k-mesh than the energies' moved an energy of adsorption by up to 0.01 eV (0.8%), a wider cell (where the site was the same) by 0.007 eV (0.4%), and more held layers by 0.01 eV (0.6%), where the percentages are of those energies' mean size. r²SCAN+rVV10 makes the clean slab a stronger magnet than rev-vdW-DF2 does (0.81 μB an atom against 0.65), and can stand apart on it: counted from CH₄ and H₂, it puts a C atom 0.48 eV higher, against at most 0.13 on the pure metals without spin.", "method": "Plane-wave PAW DFT. rev-vdW-DF2 made the structures and vibrations, from starts that learned potentials proposed, and r²SCAN+rVV10, optB88-vdW and RPBE are single points on those structures. optB88-vdW is close kin to rev-vdW-DF2, so their agreement shows little, and RPBE has no dispersion, so it binds large fragments too weakly. A star marks what is adsorbed. Each fragment is alone in its cell on a clean face, where a film that grows is crowded and rough. Energies are electronic, with no zero-point energy unless they say so. The slab is Ni64, with its lowest 32 atoms held, in a cell of 0.85 nm² by 22.5 Å, with a dipole correction. Its k-mesh is 2×2 shifted for structures and 3×3 shifted for energies, which are extrapolated from a Gaussian smearing of 0.2 eV. Each energy had a search for lower electronic states. rev-vdW-DF2's also tested for a magnet, and the other methods have spin only where it found one. Free molecules and solids were relaxed in rev-vdW-DF2 too, in cells and meshes of their own, and each method has one cutoff for them and the slab. Atoms count as bonded within 1.22 times the sum of their covalent radii plus 0.1 Å, and hollows of different stacking aren't told apart. Wavenumbers are with the slab held still, so by the reduced mass the stretch of a bond to one of its atoms is too low, by up to about half where that atom is much the lighter.", "search": "The learned potential PET-MAD relaxed 112 starts, which were made by docking it at random sites. It then tried 64 changes to the lowest. Another learned potential relaxed 144 more starts. DFT relaxed 4 of the proposed structures.", "known_errors": ["Against 9 binding energies of H, O and small molecules on Ru, Rh and Ir, derived from measurements, the mean absolute error was 0.33 eV (29% of the mean size) in rev-vdW-DF2, 0.49 (43%) in r²SCAN+rVV10, 0.33 (29%) in optB88-vdW and 0.29 (25%) in RPBE. In rev-vdW-DF2, all of them were too strong. RPBE's error is mostly that of NH₃ and two alkanes, which it binds too weakly or not at all. In rev-vdW-DF2, 7 differences between them of over 0.2 eV (0.61 on average) were 25% off, and 100% had the right sign. So rev-vdW-DF2 missed our pass mark (0.2 eV and 25%, with differences under 50% off and 85% right in sign). Trends between faces are barely tested. No measured case had a halogen, a precursor or a large ligand, or was on Mo or a compound.", "A random 75 early fragments were searched again, about three times as hard and from another seed. In rev-vdW-DF2 that found a state over 0.1 eV lower (3% of a mean formation energy) in 6 of them, by at most 0.8 eV. The larger ones among them had had about 50 to 65 starts on PET-MAD, where later ones have 112."], "first_starts_that_became_something_else_on_PET-MAD": {"cyclo[CCCH2]*": 3}, "formation_energy_eV": {"reaction": "3 CH4(g) → CH2CC* + 5 H2(g)", "rev-vdW-DF2": 3.65, "r²SCAN+rVV10": 4.03, "optB88-vdW": 3.72, "RPBE": 4.74, "range": "1.09 eV, 27% of their mean size (0.38 eV without RPBE)", "signs": "agree"}, "in_rev-vdW-DF2": {"bonded": "C to 3 Ni (×2); C to 1 Ni", "bonds_to_the_slab_Å": {"C1–Ni(s)": [1.82, 1.96, 1.96], "C2–Ni(s)": [2.08, 2.08, 2.13], "C3–Ni(s)": [2.01]}, "own_bonds_Å": {"C1–C2": 1.34, "C2–C3": 1.41, "C3–H4": 1.09, "C3–H5": 1.09}, "bader_charge_e": -0.65, "bader_charges_e": {"C1": -0.36, "C2": -0.37, "C3": -0.05, "H4": 0.06, "H5": 0.06}, "work_function_eV": {"clean": 5.33, "with_it": 4.97}, "d_band_centre_of_the_bonded_atoms_when_clean_eV": -1.46, "moment_of_the_cell_μB": {"clean": 41.45, "with_it": 40.19}, "largest_move_of_a_slab_atom_Å": 0.19, "wavenumbers_cm-1": "126 197 249 346 354 376 500 608 855 964 982 1390 1612 2995 3071", "poses_and_their_eV_above_it_on_the_structures_mesh": [["C to 3 Ni (×2); C to 1 Ni", 0.0], ["C to 3 Ni (×2); C to 1 Ni", 0.03], ["C to 3 Ni; C to 2 Ni; C to 1 Ni", 0.42]], "structure_Å": "C1 0.00 0.00 1.24; C2 -1.13 -0.65 1.55; C3 -2.23 -1.29 2.16; H4 -2.06 -2.25 2.65; H5 -2.99 -0.66 2.64; Ni(s) -1.34 0.75 0.03; Ni(s) -0.03 -1.53 0.03; Ni(s) 1.23 0.72 0.12; Ni(s) -2.54 -1.46 0.19"}, "run_times": ["a search for a fragment's poses with the learned potential PET-MAD (69 atoms): 348 s on 16 vCPUs (AMD EPYC).", "relaxations with a learned potential, and not DFT (69 atoms): 14 s on one shared H100.", "rev-vdW-DF2 relaxation of a slab, 5 runs (64 to 69 atoms): 78 to 252 s each on 16 vCPUs (AMD EPYC, Intel Xeon).", "rev-vdW-DF2 single point on a slab, with a search for lower electronic states, 3 runs (64 to 69 atoms): 145 to 385 s each on 16 vCPUs (AMD EPYC, Intel Xeon).", "r²SCAN+rVV10 single point on a slab, with a search for lower electronic states, 2 runs (64 to 69 atoms): 389 to 550 s each on 16 vCPUs (AMD EPYC, Intel Xeon).", "optB88-vdW single point on a slab, with a search for lower electronic states, 2 runs (64 to 69 atoms): 158 to 301 s each on 16 vCPUs (AMD EPYC, Intel Xeon).", "RPBE single point on a slab, with a search for lower electronic states, 2 runs (64 to 69 atoms): 113 to 316 s each on 16 vCPUs (AMD EPYC, Intel Xeon).", "rev-vdW-DF2 force constants of an adsorbate by finite differences in the DFT code (69 atoms): 2,154 s on 16 vCPUs (Intel Xeon)."]}